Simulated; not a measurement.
{"formula": "Y4Bi2AsS", "space_group": "P2/m", "property": "Bader charges", "method": {"name": "r²SCAN+rVV10, with Bader's analysis of the density", "program": "our DFT code", "known_error": "In our tests on over 100 crystals, our DFT code's and VASP's mean charges of an element differed by 0.01 e in the median, and by about 0.3 e at most, in perchlorates, where our DFT code's match a calculation with all the electrons."}, "notes": ["A Bader charge is not an oxidation state: in a salt it's usually smaller, and in an alloy it also counts how the atoms share the space.", "Our own script averages the atoms' charges, and gives any maximum of the density on a bond between two like atoms of a non-metal or metalloid to those atoms.", "Electrons between the atoms, as in an electride, count as an atom's unless the density has a maximum there.", "The values leave out spin–orbit coupling."], "structure": {"cell": {"a": 7.288, "b": 4.214, "c": 7.376, "beta": 109.29}, "sites": [["Y", "2m", 0.242, 0, 0.7268], ["Y", "2n", 0.2566, 0.5, 0.2728], ["Bi", "1a", 0, 0, 0], ["Bi", "1e", 0.5, 0.5, 0], ["As", "1f", 0, 0.5, 0.5], ["S", "1g", 0.5, 0, 0.5]], "relaxed_in": "r²SCAN+rVV10", "starting_structure": "a calculated one from the Alexandria database"}, "values": {"mean_charges_e": {"Y": 1.74, "Bi": -1.69, "As": -1.95, "S": -1.61}, "mean_basin_volumes_Å3": {"Y": 16.5, "Bi": 41.4, "As": 34.7, "S": 30.5}}, "ground_state": {"method": "r²SCAN+rVV10", "program": "our DFT code", "energy_above_hull_meV_per_atom": 62, "magnetic_order": "none"}, "run_times": {"this_property": ["Our DFT code, r²SCAN+rVV10 single point with Bader charges (8 atoms, 420 k-points): 27 s on 16 vCPUs (Intel Xeon)."]}}